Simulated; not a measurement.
{"formula": "CaRhAl5", "space_group": "P4/mmm", "property": "optical response and colour of a metal", "method": {"name": "r²SCAN", "program": "dft", "known_error": "In our tests on 21 metals, its reflectance near 633 nm missed the measured one by 4 percentage points in the median, but by 19 to 28 in copper, TiN and AuAl₂, and in an earlier test by 38 in VN."}, "notes": ["The spectrum is that of independent particles, without local fields or spin–orbit coupling. The free electrons' damping isn't calculated, but taken as 0.1 eV. The transitions between bands are smeared by 0.1 eV, and their lifetimes, which would smooth peaks and dips, are left out.", "A reflectance is a flat surface's at normal incidence, and the colour is that of its mirror reflection in daylight. They and ε are means over polarisations. The film is free-standing and has that mean ε, and the sunlight is AM1.5G. The sphere is far smaller than the wavelength, and a value for a range is a mean over photon energy. The dip is the lowest clear local minimum from 390 to 750 nm, and its place is only rough.", "The lowest plasmon is taken as the first energy at which ε₁ rises through zero with an ε₂ under 2, or under 5 if that zero is sharp. The strongest peak of energy loss can lie far higher. Over 8 eV ε₁ often grazes zero, so the plasmon can be many eV wide, and another zero could have counted. Its energy hasn't been tested against measurement."], "values": {"unscreened_plasma_energy_of_free_electrons_eV": 4.83, "least_unscreened_plasma_energy_over_polarisations_eV": 4.17, "polarisation_of_plasmon_and_onset": "across c", "lowest_plasmon_eV": 15.53, "interband_onset_eV": null, "reflectance_percent": {"450 nm": 53, "550 nm": 62, "633 nm": 63, "650 nm": 61}, "permittivity_at_633_nm": {"ε1": -4.9, "ε2": 30}, "dip_in_reflectance": {"wavelength_nm": 740, "reflectance_percent": 56}, "interband_ε2": {"0.5 eV": 36, "0.75 eV": 43, "1 eV": 25, "1.25 eV": 24, "1.5 eV": 24, "2 eV": 28, "3 eV": 13, "5 eV": 9.0}, "plasmonic_quality_−ε1/ε2_at_633_nm": 0.16, "colour_CIELAB": {"L*": 83, "a*": -2, "b*": 8, "C*": 8}, "sunlight_absorbed_by_an_opaque_piece_percent": 39, "daylight_through_a_10_nm_film_percent": 20, "width_of_hyperbolic_range_eV": 0.0, "absorption_of_a_small_sphere_in_water_um2_per_um3": {"400 to 700 nm": 16, "700 to 1350 nm": 5.2}, "mean_interband_ε2_from_800_to_2500_nm": 31}, "structure": {"cell": {"a": 4.291, "c": 6.878}, "sites": [["Ca", "1a", 0, 0, 0], ["Rh", "1b", 0, 0, 0.5], ["Al", "1c", 0.5, 0.5, 0], ["Al", "4i", 0, 0.5, 0.3049]], "relaxed_in": "r²SCAN", "starting_structure": "a calculated one from the Alexandria database"}, "ground_state": {"method": "r²SCAN", "program": "dft", "energy_above_hull_meV_per_atom": 89, "magnetic_order": "none"}, "notes_on_the_results": {"notes": ["The free electrons' plasma energy is 4.83 eV (5.1 across c and 4.2 along c). The plasmon is given for light polarised across c, where the crystal conducts best. That polarisation's ε₁ first rises through zero at 1.65 eV, but with an ε₂ of 20 that is too damped to count as a plasmon. The lowest zero that is sharp, or has little loss, is the plasmon at 15.53 eV.", "Up to 8 eV, the mean ε₂ of the transitions between bands has local peaks of 48 at 0.7 eV and 31 at 1.9 eV. For light polarised across c, the ε₂ of the transitions between bands is already over 1 at 0.3 eV, the lowest energy that is looked at, so no onset is given. A clear window, in which it stays under 1 just above the plasmon, is looked for only where the plasmon lies under 5 eV.", "At 633 nm, depending on the polarisation, it reflects 60% across c and 67% along c, a contrast of 7 points.", "The absorption of a small sphere of it in water has no strong, clear peak between 0.5 and 5 eV, but rises to 61 μm² per μm³ by 5 eV. The sphere's plasmon needs ε₁ near −3.5 and a small ε₂.", "From 0.93 eV to 1.64 eV, ε₁ is negative for one polarisation and positive for another, and that is the widest of several such stretches. But to count as hyperbolic it has to be larger in size than ε₂ in both, and no such range is 0.05 eV wide. Within that stretch it comes nearest at 1.11 eV, where ε is −9.6 + 27i across c and 7.8 + 22i along c."]}, "run_times": {"this_property": ["r²SCAN single point with independent-particle optics (7 atoms, 490 k-points, 245-point k-mesh for the optics, 71 bands, k·p interpolation between the k-points): 35 s on 4 vCPUs (AMD EPYC)."]}}